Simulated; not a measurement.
{"formula": "Rb4Ni3F10", "space_group": "I4/mmm", "property": "relaxed structure and formation energy", "method": {"name": "r²SCAN+U (U = 2.4 eV on Ni)", "program": "dft", "known_error": "On oxides and halides with a U in our tests, it missed measured formation enthalpies by 0.03 eV per atom and volumes by 1% on average. Its competing phases and elements may have used any of our builds. Put on one zero, their energies agreed within 0.13 meV per atom in nine of ten, but about one magnetic run in fifty ended in another state."}, "notes": ["A learned potential took the relaxation's first steps, and DFT finished it. No distortion of lower symmetry was looked for, except any that an order of spins or orbitals brings, so the crystal may be unstable against one.", "The hull is built from a list of measured and predicted phases of these elements, in the same method. Most of those were relaxed by a learned potential and then loosely by DFT, which in a few left the potential's cell as it was.", "The energies of the metals with a U, and of O₂, F₂ and Cl₂, each have a shift that is fitted to measured formation enthalpies.", "In our tests on fluorides of Cr and Co, the method favoured the metal's higher valence by about 0.2 eV per metal atom, which bears on the energy above the hull.", "A label such as Rb1 counts that element's sites, in the structure's order.", "The formation energy is relative to bcc Rb, Ni's fitted energy and F₂'s fitted energy.", "Our list of phases has no other structure of this formula, so none was compared.", "Its gap is called direct or indirect in the zone of the magnetic cell, which is twice as large as the crystal's primitive cell and folds its bands.", "In our tests on five chlorides and bromides, the gap in r²SCAN with a U was up to 1.5 eV too narrow. We have tested no fluoride, whose gap may be several eV too narrow.", "r²SCAN+U can choose the wrong magnetic order, or give one to a crystal that really has none."], "values": {"formation_energy_eV_per_atom": -2.687, "energy_above_hull_meV_per_atom": 0, "band_gap_eV": 4.99, "gap_is_direct": false, "least_direct_gap_eV": 5.05, "density_g_per_cm3": 4.7, "volume_Å3_per_atom": 14.72, "magnetic_order": "antiferromagnetic", "kind_of_order_is_decided_in_this_method": true, "net_moment_μB_per_formula_unit": 0.0, "dimensions_of_bonding": 3, "is_polar": false, "nearest_neighbours_Å": {"Ni–F": 2.0, "Rb–F": 2.85}, "neighbours": {"Rb1": "9 F (1 at 2.85, 4 at 2.86 and 4 at 2.89 Å)", "Rb2": "12 F (4 at 2.88 and 8 at 2.89 Å) [RbF₁₂ cuboctahedron]", "Ni1 and Ni2": "6 F at 2.00 to 2.05 Å [NiF₆ octahedron]", "F1, F2 and F4": "2 Ni at 2.04 to 2.05 Å (180° apart) and 4 Rb at 2.86 to 2.89 Å", "F3": "1 Ni at 2.00 Å and 5 Rb (1 at 2.85 and 4 at 2.89 Å)"}, "shortest_distances_of_other_pairs_Å": {"Rb–Ni": 3.51}, "lowest_mixture_of_other_formulas": [{"formula": "Rb3Ni2F7", "space_group": "I4/mmm", "share_of_atoms": 0.706, "formation_energy_eV_per_atom": -2.703, "structure_is_by_analogy": true}, {"formula": "RbNiF3", "space_group": "P6_3/mmc", "share_of_atoms": 0.294, "formation_energy_eV_per_atom": -2.647, "structure_is_from": "the Materials Project"}], "energy_above_that_mixture_meV_per_atom": -1}, "structure": {"cell": {"a": 4.084, "c": 30.013}, "sites": [["Rb", "4e", 0, 0, 0.2974], ["Rb", "4e", 0, 0, 0.4322], ["Ni", "2a", 0, 0, 0], ["Ni", "4e", 0, 0, 0.136], ["F", "4c", 0, 0.5, 0], ["F", "4e", 0, 0, 0.0679], ["F", "4e", 0, 0, 0.2026], ["F", "8g", 0, 0.5, 0.136]], "relaxed_in": "r²SCAN+U (U = 2.4 eV on Ni)", "before_relaxation": {"source": "a calculated one from the Alexandria database", "space_group": "I4/mmm", "cell": {"a": 4.138, "c": 30.366}, "sites": [["Rb", "4e", 0, 0, 0.297], ["Rb", "4e", 0, 0, 0.4321], ["Ni", "2a", 0, 0, 0], ["Ni", "4e", 0, 0, 0.1363], ["F", "4c", 0, 0.5, 0], ["F", "4e", 0, 0, 0.068], ["F", "4e", 0, 0, 0.2029], ["F", "8g", 0, 0.5, 0.1362]]}}, "notes_on_the_results": {"notes": ["Through its 6 F, Ni1 shares corners with 6 Ni (Ni–F–Ni 180°). Through its 6 F, Ni2 shares corners with 5 Ni (Ni–F–Ni 180°). That count leaves out Rb.", "The relaxed crystal is itself among the listed phases, one from Alexandria.", "Occupations of the d shells' natural orbitals, out of 1 for each spin, with U = 2.4 eV on Ni: Ni1, majority 1.00 × 3, 0.99 × 2 and minority 1.00 × 3, 0.10 × 2; Ni2, majority 1.00 × 4, 0.99 and minority 1.00 × 3, 0.11, 0.10."]}, "run_times": {"relaxation_and_ground_state": ["The learned potential PET-OMat, first guess at the structure, which DFT may not use (17 atoms): 8 s on 4 vCPUs (Intel Xeon).", "r²SCAN+U single point, 9 runs: from 8 s (17 atoms, 49 k-points, light settings) to 22 s (34 atoms, 32 k-points, spin-polarised, light settings) on 4 vCPUs (Intel Xeon), summing to 2.1 min.", "r²SCAN+U single point, 6 runs (spin-polarised): from 8 s (34 atoms, 36 k-points, light settings) to 18 s (34 atoms, 32 k-points, light settings) on 16 vCPUs (AMD EPYC), summing to 71 s.", "r²SCAN+U relaxation (17 atoms, 49 k-points, spin-polarised, 5 steps): 10 s on 16 vCPUs (AMD EPYC).", "r²SCAN+U single point with band energies, 2 runs (34 atoms, 80 k-points, spin-polarised): 35 s (bands at 40 k-points) and 50 s (bands at 10 k-points) on 16 vCPUs.", "Together these used 53 vCPU-minutes."]}}